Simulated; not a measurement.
{"formula": "Nb5Ni4As4", "space_group": "I4/m", "property": "orbital make-up of the electronic states", "method": {"name": "r²SCAN, with Löwdin's projections of the states", "program": "our DFT code", "known_error": "In our tests on 61 crystals, our DFT code and VASP agreed within 0.05 eV on a centre and 1 point on a share nine times in ten, but another choice of orbitals often changes a share by 10 to 60% of itself, and typically moves a centre by 0.1 eV, or by 0.3 for an early metal's d and 0.7 for a metal's p."}, "notes": ["Our DFT code projects the states on free atoms' orbitals, made orthogonal by Löwdin's method, and our own script averages over energy, so counts and shares are approximate.", "A shell's centre is the mean energy of the middle 80% of its filled states, over all its element's atoms, and its marks are the means around their 10% and 90% points. Its count includes its share of the bonds, so a formally empty shell has one too.", "Energies are from the Fermi level, and states are counted down to −12 eV, or −17 for Nb 4d, As 4s and As 4p. A shell may have gaps between its marks, so its centre is a mean and needn't be a level. Weight in a distant band can pull a mark far out, and the centre too.", "Densities of states are of both spins, and are converged to about 5%, except beside narrow peaks and in dips. Those at the Fermi level are averaged over about 0.1 eV, so beside a steep edge they take in its tail.", "The rest of the states lies in shells that aren't named, such as most elements' outer s, or in no orbital, as between the atoms. Most metals' empty p shells aren't projected on, so their neighbours' counts and shares take in part of that weight."], "values": {"filled_shells": {"Nb 4d": {"electrons_per_atom": 4.4, "centre_eV": -2.83, "lower_mark_eV": -7.0, "upper_mark_eV": -0.6}, "Ni 3d": {"electrons_per_atom": 8.9, "centre_eV": -2.09, "lower_mark_eV": -4.0, "upper_mark_eV": -0.7}, "As 4s": {"electrons_per_atom": 1.4, "centre_eV": -12.96, "lower_mark_eV": -13.6, "upper_mark_eV": -10.0}, "As 4p": {"electrons_per_atom": 3.6, "centre_eV": -5.32, "lower_mark_eV": -7.0, "upper_mark_eV": -2.8}}, "states_at_the_fermi_level_per_eV_per_atom": 0.48, "mean_states_per_eV_per_atom_in_ranges_from_the_fermi_level": {"−1.5 to 0 eV": 0.87, "−0.3 to 0 eV": 0.59, "0 to 0.3 eV": 0.44, "0 to 1.5 eV": 0.56}, "shares_at_the_fermi_level_percent": {"Nb 4d": 52, "Ni 3d": 36, "As 4p": 6, "As 4s": 1, "the rest": 4}, "states_at_the_fermi_level_per_eV_per_atom_of_its_element": {"Nb 4d": 0.65, "Ni 3d": 0.56, "As 4s": 0.014, "As 4p": 0.099}}, "structure": {"cell": {"a": 10.164, "c": 3.644}, "sites": [["Nb", "2a", 0, 0, 0], ["Nb", "8h", 0.3057, 0.3708, 0], ["Ni", "8h", 0.1068, 0.5818, 0], ["As", "8h", 0.0575, 0.2593, 0]], "relaxed_in": "r²SCAN", "starting_structure": "a calculated one from the Open Quantum Materials Database"}, "ground_state": {"method": "r²SCAN", "program": "our DFT code", "energy_above_hull_meV_per_atom": 0, "magnetic_order": "none"}, "notes_on_the_results": {"notes": ["Within 1.5 eV of the Fermi level the density of states, per eV and atom and averaged over about 0.1 eV, is highest (1.40) at −1.15 eV. Within 1.5 eV of the Fermi level it is lowest (0.39) at +0.35 eV."]}, "run_times": {"this_property": ["Our DFT code, r²SCAN single point with density of states (13 atoms, 10×10×10 k-mesh, 19×19×19 k-mesh for the density of states): 2.3 min on 16 vCPUs (AMD EPYC)."]}}